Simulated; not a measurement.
{"formula": "Ni2PdTe3", "space_group": "P2_1/m", "property": "relaxed structure and formation energy", "method": {"name": "r²SCAN+rVV10", "program": "dft", "known_error": "On layered crystals in our tests, it missed measured formation enthalpies by 0.08 eV per atom and volumes by 1.9% on average. Its competing phases and elements may have used any of our builds. Put on one zero, their energies agreed within 0.13 meV per atom in nine of ten, but about one magnetic run in fifty ended in another state."}, "notes": ["A learned potential took the relaxation's first steps, and DFT finished it. No distortion of lower symmetry was looked for, except any that an order of spins or orbitals brings, so the crystal may be unstable against one.", "The values with spin–orbit coupling rest on a further run, with no atom moved. All the others leave it out.", "The hull is built from a list of measured and predicted phases of these elements, in the same method. Most of those were relaxed by a learned potential and then loosely by DFT, which in a few left the potential's cell as it was.", "In our tests the cohesive energies of 22 transition metals missed by 0.4 eV per atom on average, and a compound carries its elements' errors in proportion.", "The states at the Fermi level are averaged over about 0.1 eV.", "A label such as Ni1 counts that element's sites, in the structure's order.", "Our list of phases has no other structure of this formula, so none was compared."], "structure": {"cell": {"a": 7.277, "b": 3.738, "c": 9.634, "beta": 103.02}, "sites": [["Ni", "2e", 0.044, 0.25, 0.4196], ["Ni", "2e", 0.6139, 0.25, 0.1042], ["Pd", "2e", 0.2175, 0.25, 0.6985], ["Te", "2e", 0.585, 0.25, 0.8432], ["Te", "2e", 0.7293, 0.25, 0.5045], ["Te", "2e", 0.9618, 0.25, 0.1576]], "relaxed_in": "r²SCAN+rVV10", "before_relaxation": {"source": "a calculated one from the Alexandria database", "space_group": "P2_1/m", "cell": {"a": 7.335, "b": 3.778, "c": 9.758, "beta": 103.02}, "sites": [["Ni", "2e", 0.0436, 0.25, 0.4193], ["Ni", "2e", 0.6098, 0.25, 0.102], ["Pd", "2e", 0.219, 0.25, 0.7], ["Te", "2e", 0.5879, 0.25, 0.842], ["Te", "2e", 0.7292, 0.25, 0.5037], ["Te", "2e", 0.9601, 0.25, 0.1572]]}}, "values": {"formation_energy_eV_per_atom": -0.216, "energy_above_hull_meV_per_atom": 51, "cohesive_energy_eV_per_atom": 3.85, "band_gap_eV": 0.0, "states_at_fermi_level_per_eV_per_atom": 0.64, "unenhanced_sommerfeld_coefficient_mJ_per_K2_per_mol_of_atoms": 1.51, "density_g_per_cm3": 7.89, "volume_Å3_per_atom": 21.28, "magnetic_order": "none", "formation_energy_with_spin_orbit_eV_per_atom": -0.209, "band_gap_with_spin_orbit_eV": 0.0, "states_at_fermi_level_with_spin_orbit_per_eV_per_atom": 0.64, "dimensions_of_bonding": 2, "is_polar": false, "nearest_neighbours_Å": {"Ni–Te": 2.46, "Ni–Pd": 2.7}, "neighbours": {"Ni1": "4 Te (1 at 2.46, 2 at 2.49 and 1 at 2.60 Å), 2 Ni at 2.60 Å and 3 Pd (1 at 2.70 and 2 at 2.73 Å) [NiTe₄ tetrahedron, angles 97 to 119°]", "Ni2": "4 Te (1 at 2.47, 1 at 2.48 and 2 at 2.49 Å), 2 Pd at 2.75 Å and 2 Ni at 2.96 Å", "Pd": "5 Ni (1 at 2.70, 2 at 2.73 and 2 at 2.75 Å) and 5 Te (1 at 2.72, 2 at 2.79 and 2 at 2.82 Å) [1 more Te at 3.62 Å]", "Te1": "3 Ni (1 at 2.48 and 2 at 2.49 Å) and 1 Pd at 2.72 Å", "Te2": "3 Ni (2 at 2.49 and 1 at 2.60 Å) and 2 Pd at 2.79 Å", "Te3": "2 Ni at 2.46 and 2.47 Å (102° apart) and 2 Pd at 2.82 Å"}, "shortest_distances_of_other_pairs_Å": {"Pd–Pd": 3.74}, "lowest_mixture_of_other_formulas": [{"formula": "Ni3Te4", "space_group": "Fd-3m", "share_of_atoms": 0.389, "formation_energy_eV_per_atom": -0.23, "structure_is_by_analogy": true}, {"formula": "NiTe", "space_group": "R3m", "share_of_atoms": 0.333, "formation_energy_eV_per_atom": -0.208, "structure_is_by_analogy": true}, {"formula": "Pd3Te2", "space_group": "R32", "share_of_atoms": 0.278, "formation_energy_eV_per_atom": -0.389, "structure_is_from": "OQMD"}], "energy_above_that_mixture_meV_per_atom": 51}, "notes_on_the_results": {"notes": ["Through its 4 Te, Ni1 shares edges with 2 Ni and 3 Pd, and corners with 3 Ni (Ni–Te–Ni 97 to 102°) and 2 Pd. Through its 4 Te, Ni2 shares edges with 2 Ni and 2 Pd, and corners with 3 Ni (Ni–Te–Ni 98 to 102°) and 1 Pd. Through its 5 Te, Pd shares edges with 5 Ni and 2 Pd, and corners with 3 Ni.", "The strongest bonds, judged by their lengths, form layers, and the shortest contact between those is Te–Te at 3.65 Å.", "The formation energy is relative to ferromagnetic fcc Ni, fcc Pd (ferromagnetic in r²SCAN+rVV10, unlike the real metal; the moments lower that metal by about 10 meV per Pd atom) and trigonal Te.", "No lower state came from starting with parallel or opposed spins."]}, "run_times": {"relaxation_and_ground_state": ["The learned potential PET-OMat, first guess at the structure, which DFT may not use (12 atoms): 9 s on 4 vCPUs (Intel Xeon).", "r²SCAN+rVV10 single point, 3 runs (12 atoms): from 10 s (120 k-points, light settings) to 21 s (36 k-points, spin-polarised) on 4 vCPUs (AMD EPYC), summing to 41 s.", "r²SCAN+rVV10 single point, 9 runs (light settings): from 8 s (12 atoms, 144 k-points) to 34 s (24 atoms, 60 k-points, spin-polarised) on 16 vCPUs (AMD EPYC), summing to 2.6 min.", "r²SCAN+rVV10 relaxation, 2 runs (12 atoms): 24 s (144 k-points, 7 steps) and 29 s (360 k-points, 4 steps) on 16 vCPUs (AMD EPYC).", "r²SCAN+rVV10 single point with band energies (12 atoms, 168 k-points, bands at 260 k-points): 20 s on 16 vCPUs (AMD EPYC).", "r²SCAN+rVV10 single point with density of states (12 atoms, 72 k-points, 576-point k-mesh for the density of states): 19 s on 16 vCPUs (AMD EPYC).", "r²SCAN+rVV10+SOC single point with density of states (12 atoms, 72 k-points, 576-point k-mesh for the density of states): 63 s on 16 vCPUs (AMD EPYC).", "Together these used 87 vCPU-minutes."]}}